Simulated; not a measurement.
{"formula": "Ti6TaIr5", "space_group": "Cmmm", "property": "optical response and colour of a metal", "method": {"name": "r²SCAN", "program": "dft", "known_error": "In our tests on 21 metals, its reflectance near 633 nm missed the measured one by 4 percentage points in the median, but by 19 to 28 in copper, TiN and AuAl₂, and in an earlier test by 38 in VN."}, "notes": ["The spectrum is that of independent particles, without local fields or spin–orbit coupling. The free electrons' damping isn't calculated, but taken as 0.1 eV. The transitions between bands are smeared by 0.1 eV, and their lifetimes, which would smooth peaks and dips, are left out.", "A reflectance is a flat surface's at normal incidence, and the colour is that of its mirror reflection in daylight. They and ε are means over polarisations. The film is free-standing and has that mean ε, and the sunlight is AM1.5G. The sphere is far smaller than the wavelength, and a value for a range is a mean over photon energy. The dip is the lowest clear local minimum from 390 to 750 nm, and its place is only rough.", "The lowest plasmon is taken as the first energy at which ε₁ rises through zero with an ε₂ under 2, or under 5 if that zero is sharp. The strongest peak of energy loss can lie far higher. Over 8 eV ε₁ often grazes zero, so the plasmon can be many eV wide, and another zero could have counted. Its energy hasn't been tested against measurement."], "structure": {"cell": {"a": 4.326, "b": 12.977, "c": 6.457}, "sites": [["Ti", "4k", 0, 0, 0.2495], ["Ti", "8n", 0, 0.3328, 0.2475], ["Ta", "2b", 0.5, 0, 0], ["Ir", "2c", 0.5, 0, 0.5], ["Ir", "4i", 0, 0.1693, 0], ["Ir", "4j", 0, 0.1669, 0.5]], "relaxed_in": "r²SCAN", "starting_structure": "a calculated one from the Alexandria database"}, "values": {"unscreened_plasma_energy_of_free_electrons_eV": 4.11, "least_unscreened_plasma_energy_over_polarisations_eV": 3.26, "polarisation_of_plasmon_and_onset": "along c", "lowest_plasmon_eV": 11.86, "interband_onset_eV": null, "reflectance_percent": {"450 nm": 52, "550 nm": 62, "633 nm": 66, "650 nm": 66}, "permittivity_at_633_nm": {"ε1": -6.4, "ε2": 36}, "dip_in_reflectance": {"wavelength_nm": 410, "reflectance_percent": 49}, "interband_ε2": {"0.5 eV": 53, "0.75 eV": 46, "1 eV": 44, "1.25 eV": 42, "1.5 eV": 39, "2 eV": 34, "3 eV": 17, "5 eV": 14}, "plasmonic_quality_−ε1/ε2_at_633_nm": 0.18, "colour_CIELAB": {"L*": 83, "a*": -1, "b*": 9, "C*": 9}, "sunlight_absorbed_by_an_opaque_piece_percent": 38, "daylight_through_a_10_nm_film_percent": 16, "width_of_hyperbolic_range_eV": 0.0, "absorption_of_a_small_sphere_in_water_um2_per_um3": {"400 to 700 nm": 12, "700 to 1350 nm": 3.1}, "mean_interband_ε2_from_800_to_2500_nm": 44}, "ground_state": {"method": "r²SCAN", "program": "dft", "energy_above_hull_meV_per_atom": 26, "magnetic_order": "none"}, "notes_on_the_results": {"notes": ["The free electrons' plasma energy is 4.11 eV (3.3 along a, 3.3 along b and 5.4 along c). The plasmon is given for light polarised along c, where the crystal conducts best. That polarisation's ε₁ first rises through zero at 1.18 eV, but with an ε₂ of 35 that is too damped to count as a plasmon. The lowest zero that is sharp, or has little loss, is the plasmon at 11.86 eV.", "Up to 8 eV, the mean ε₂ of the transitions between bands has a local peak of 20 at 3.8 eV. For light polarised along c, the ε₂ of the transitions between bands is already over 1 at 0.3 eV, the lowest energy that is looked at, so no onset is given. A clear window, in which it stays under 1 just above the plasmon, is looked for only where the plasmon lies under 5 eV.", "At 633 nm, depending on the polarisation, it reflects 66% along a, 67% along b and 64% along c, a contrast of 3 points.", "The absorption of a small sphere of it in water has no strong, clear peak between 0.5 and 5 eV, but rises to 36 μm² per μm³ by 5 eV. The sphere's plasmon needs ε₁ near −3.5 and a small ε₂.", "From 0.47 eV to 1.18 eV, ε₁ is negative for one polarisation and positive for another, and that is the widest of several such stretches. But to count as hyperbolic it has to be larger in size than ε₂ in both, and no such range is 0.05 eV wide. Within that stretch it comes nearest at 0.81 eV, where ε is 21 + 49i along a, 17 + 53i along b and −19 + 43i along c."]}, "run_times": {"this_property": ["r²SCAN single point with independent-particle optics (12 atoms, 320 k-points, 80-point k-mesh for the optics, 204 bands, k·p interpolation between the k-points): 3.0 min on 4 vCPUs (AMD EPYC)."]}}